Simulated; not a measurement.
{"formula": "C4H2BrIN2", "space_group": "Pnma", "property": "effective masses", "method": {"name": "r²SCAN+rVV10 without spin–orbit coupling or phonons, as the bare bands' conductivity masses, averaged over each edge's carriers at 300 K", "program": "The DFT code and BoltzTraP2 26.3.1", "known_error": "We have no test on crystals of molecules or on bands as narrow as its electrons', whose masses depend strongly on the functional, and whose real carriers often hop as small polarons."}, "notes": ["A carrier's mass is the harmonic mean over directions.", "The distance to the next band is the least at one k-point, among the states within 0.1 eV of the edge.", "Spin–orbit coupling on its heavy atoms can change the masses markedly.", "Coordinates of k are in the reciprocal axes of the conventional cell.", "The remaining notes are on the crystal's structure and ground state.", "In a crystal of molecules, the gap in r²SCAN+rVV10 was typically 35 to 45% narrower than by G₀W₀ in our tests."], "values": {"electron_mass_mₑ": 3.1, "electron_masses_by_direction_mₑ": {"along b": 2.1, "along a": 2.2, "along c": 38}, "electron_density_of_states_mass_mₑ": 5.1, "effective_density_of_conduction_states_at_300_K_per_cm3": 2.9e+20, "conduction_bottom_at": "near k = (0, 0.47, 0)", "distance_to_the_next_conduction_band_eV": 0.0, "hole_mass_mₑ": 1.2, "hole_masses_by_direction_mₑ": {"along c": 0.57, "along b": 2.3, "along a": 4.4}, "hole_density_of_states_mass_mₑ": 1.7, "effective_density_of_valence_states_at_300_K_per_cm3": 5.6e+19, "valence_top_at": "Γ", "distance_to_the_next_valence_band_eV": 0.18}, "structure": {"cell": {"a": 6.054, "b": 6.48, "c": 15.994}, "sites": [["C", "4c", 0.0182, 0.25, 0.0053], ["C", "4c", 0.1177, 0.25, 0.9271], ["C", "4c", 0.3467, 0.25, 0.9234], ["C", "4c", 0.3556, 0.25, 0.0646], ["H", "4c", 0.3393, 0.25, 0.4883], ["H", "4c", 0.4357, 0.25, 0.8646], ["N", "4c", 0.1393, 0.25, 0.0752], ["N", "4c", 0.4671, 0.25, 0.9933], ["I", "4c", 0.0501, 0.25, 0.3257], ["Br", "4c", 0.4453, 0.25, 0.6707]], "relaxed_in": "r²SCAN+rVV10", "starting_structure": "a measured one from the Crystallography Open Database"}, "ground_state": {"method": "r²SCAN+rVV10", "program": "dft", "energy_above_hull_meV_per_atom": 366, "magnetic_order": "none"}, "notes_on_the_results": {"notes": ["The remaining notes are on the crystal's structure and ground state.", "Its volume ends 6% smaller than in the measured structure from which it began. The calculation leaves out thermal and zero-point expansion."]}, "run_times": {"this_property": ["r²SCAN+rVV10 single point with band energies, 7 runs (40 atoms, 18 k-points): from 7 s (bands at 1 k-point) to 62 s (bands at 320 k-points) on 16 vCPUs, summing to 4.0 min.", "BoltzTraP2, band interpolation and Boltzmann transport (40 atoms, 12 bands, 557 irreducible k-points): 10 s on 4 vCPUs (AMD EPYC).", "Together these used 65 vCPU-minutes."]}}